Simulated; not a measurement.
{"formula": "GdCuGe", "space_group": "P6_3/mmc", "property": "electric field gradients and quadrupole couplings", "method": {"name": "r²SCAN", "program": "dft", "known_error": "In our tests on 74 crystals, none a known magnet or with a U, 83 quadrupole couplings lay typically 10% from the measured ones, but small ones can be far off, and in four salts with nearly degenerate d orbitals Fe's Mössbauer splittings were mostly 1.6 to 3 times too large."}, "notes": ["The gradients are for atoms at rest. Vzz is the tensor's principal value of largest size. A coupling is the size of eQVzz/h, for the isotope's tabulated quadrupole moment Q (Stone, IAEA, INDC(NDS)-0833, 2021).", "Spin–orbit coupling is left out, which can move the gradients at and beside Gd. In our tests it moved some heavy elements' by next to nothing, and Bi's in Bi₂Se₃ by over half.", "The gradient at Gd is less sure than the known error says: in our tests on three metals, Gd's was 0.4 to 1.6 times the measured one.", "The remaining notes are on the crystal's structure and ground state.", "r²SCAN can choose the wrong magnetic order in a metal."], "caution": "Some of these results are doubtful; see the notes after them.", "values": {"sites": {"Gd": {"Vzz_1e21_V_per_m2": -2.24, "asymmetry": 0.0, "isotope": "155Gd", "quadrupole_coupling_size_MHz": 68.8, "highest_NQR_line_MHz": 34.4}, "Cu": {"Vzz_1e21_V_per_m2": 7.49, "asymmetry": 0.0, "Vzz_axis": "along c", "isotope": "63Cu", "quadrupole_coupling_size_MHz": 39.8, "highest_NQR_line_MHz": 19.9}, "Ge": {"Vzz_1e21_V_per_m2": -0.41, "asymmetry": 0.0, "isotope": "73Ge", "quadrupole_coupling_size_MHz": 1.93, "highest_NQR_line_MHz": 0.321}}}, "structure": {"cell": {"a": 4.205, "c": 7.67}, "sites": [["Gd", "2a", 0, 0, 0], ["Cu", "2c", "1/3", "2/3", 0.25], ["Ge", "2d", "1/3", "2/3", 0.75]], "relaxed_in": "r²SCAN", "starting_structure": "a calculated one from the Open Quantum Materials Database"}, "ground_state": {"method": "r²SCAN", "program": "dft", "energy_above_hull_meV_per_atom": 0, "magnetic_order": "antiferromagnetic", "kind_of_order_is_decided_in_this_method": false}, "notes_on_the_results": {"notes": ["By Löwdin's projections, Cu's d orbitals hold 9.70 electrons, and dxy + dx²−y² − (dxz + dyz)/2 − dz² is −0.06, with z along the axis of Vzz. These counts move charge from anions to cations, so they compare only between sites with like neighbours, and to about 0.03 electron. A positive imbalance makes Vzz more positive, but uneven p orbitals, which aren't counted, often outweigh it.", "At Gd and Ge, a coarser mesh of k-points may change the gradient by up to a quarter, or by 0.04 × 10²¹ V/m² where it is small.", "The gradients are those of the magnetic state, whose order, uneven filling of the orbitals or slight distortion can give a site a gradient or an asymmetry that the structure's symmetry forbids. Where it makes a site's atoms differ, the largest is given. Vzz runs from −0.41 to −0.21 at Ge. An NQR line leaves out the hyperfine field of that order, which would split it.", "The remaining notes are on the crystal's structure and ground state.", "The magnetic order is undecided, since the lowest states are too close to rank with confidence."]}, "run_times": {"this_property": ["r²SCAN single point with electric field gradients, 2 runs (12 atoms, spin-polarised): 38 s (576 k-points) and 51 s (1,125 k-points) on 16 vCPUs (AMD EPYC).", "r²SCAN single point (12 atoms, 576 k-points, spin-polarised): 52 s on 16 vCPUs (AMD EPYC).", "Together these used 38 vCPU-minutes."]}}